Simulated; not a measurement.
{"film": "amorphous In–Ga–Zn oxide (In:Ga:Zn = 1:2:1)", "defect": "an oxygen vacancy", "method": "Plane-wave PAW DFT in VASP 6.6.1, with the potentials In_d, Ga_d_GW, Zn, O and H, at 450 eV, in a periodic amorphous cell of about 72 metal atoms, made self-consistent at the one k-point (¼, ¼, ¼). Each run begins with a rough one in PBEsol, which in a charged cell gives a BRMIX warning, as it starts from neutral atoms. Every run is a single point at a structure that r²SCAN relaxed in our DFT code, in a cell that a learned potential had quenched. A defect's structure is a minimum from a search about one site. It needn't be the lowest there, nor its charge the stable one. The cell has one defect for about 100 O, and a uniform background cancels any charge. Its O are matched to the perfect film's by the least movement, which also names any vacant site, and a distance from the defect is from the nearest of that site and its H. r²SCAN and LAK are meta-GGAs, and HSE06 is a screened hybrid. A shift is a core electron's binding energy, as XPS sees it, less its element's mean in the perfect cell. An initial-state shift has no hole, and is that of the depth of r²SCAN's 1s level, for the metals too. A shift with the hole comes from the cost in total energy of taking an electron from one atom's O 1s, In 3d, Ga 2p or Zn 2p shell and out of the cell, while the valence electrons relax, without spin, and the atoms and the other core electrons are held. That cost less the 1s level's depth is set against its mean over eight O, or two atoms of that metal, drawn at random from the perfect cell, and the difference is added to the initial-state shift. A defect's cell is aligned with the perfect one on the levels of the half of the atoms that lie furthest from the defect. The atoms described are any hydroxyl's O, the nearest metal to any H on metal and, where electrons are trapped, the nearby metal or pair of metals whose spheres gain most s electrons in r²SCAN. Beside an H, those must also match the metals that hold the electrons in our DFT code. If that leaves no O or no metal, the most changed one is added, which is that within 4 Å whose 1s level the defect moves most, up or down. In, Ga and Zn count as bonded to O within 2.65, 2.35 and 2.5 Å, and to H within 2.45, 2.2 and 2.25, and H to O within 1.3.", "film's_making": "The film is modelled by 8 cubic, periodic and stoichiometric cells of 171 atoms, with no surface and no hydrogen of their own. A learned potential cooled each from a melt, at 10 K/ps from 1,900 to 700 K, at no pressure. r²SCAN relaxed the cells to zero pressure, though a cube keeps a shear stress of about 1 GPa, and aged them: it put a vacancy (neutral, and +2) or a proton at each O, or a hydride beside each metal atom, relaxed, undid that and relaxed again, and kept any form that was over 0.04 eV lower with no O–O or metal–metal bond. A wider search can still find lower ones. A sputtered or ALD film isn't made so, and its structure may differ.", "known_errors": "An initial-state shift can have the wrong sign beside a defect: in our first 450 or so defects, r²SCAN's hole added 0.4 to 1.0 eV at a hydroxyl, and took 0.3 to 1.0 eV from a metal with trapped electrons, 0.2 ± 0.1 from a hydride's metal and 0.1 ± 0.2 from an O beside a vacancy. Beside a charged defect that was alone, with no free carriers, the shifts would be roughly 0.2 eV higher for each positive charge and lower for each negative one, which can be 100% of them, and that isn't added. The few drawn atoms leave the zero of the shifts with a hole unsure by about 0.04 eV, or 8% of a shift of 0.5 eV. In five defects' cells, a cutoff of 600 eV or four k-points moved r²SCAN's shifts by at most 0.01 eV, or 2% of their mean size. Between gases, such shifts were within about 5% of those of PySCF with all electrons, though each metal had only two or three gases. No larger cell was tried, and no second code has repeated a film.", "lab_check": "Against hydroxyls' measured O 1s shifts in eight crystalline hydroxides and oxyhydroxides, r²SCAN's were 14% (0.16 eV) off on average, mostly too small, which passes our bar of 25%. LAK's and HSE06's were 12% off. In amorphous InGaZnO₄, ZnGa₂O₄ and ZnAl₂O₄, seven separations of O 1s from a metal's line, less the same in that metal's own oxide, were 92% (0.23 eV) off in r²SCAN, which misses that bar, though the sources themselves scatter by 0.1 to 0.3 eV. The shifts of metal–metal bonds in GaSe and InSe had the right sign and were 33% too small, but are too few for a test. No shift at a vacancy or a hydride was checked.", "series": "XPS shifts: oxygen vacancies in amorphous In–Ga–Zn oxide (In:Ga:Zn = 1:2:1)", "cell": {"name": "cell 5, site 151", "atoms_with_no_defect": "In18 Ga36 Zn18 O99", "side_Å": 13.03, "film's_density_g/cm³": 5.66}, "charge": "0", "metals_about_the_vacant_site_in_the_perfect_film": "InGa2", "atoms_within_4_Å_of_the_defect_or_described_below,_by_their_numbers_in_this_cell,_xyz_in_Å": "the vacant site: 0.00 0.00 0.00; Ga 44: -0.26 0.28 -1.55; In 17: 1.48 1.09 0.30; Ga 51: -0.82 -0.65 2.13; O 89: -0.02 0.96 2.25; O 119: 0.02 -2.49 -0.97; O 75: -2.10 -0.15 -1.71; Zn 67: 1.17 -2.46 0.55; O 112: 0.39 -1.93 2.30; O 150: 2.73 -1.36 0.36; O 120: -0.86 2.08 -2.13; O 117: -2.48 -1.15 1.74; O 73: 0.66 0.09 -3.17; O 139: 1.12 3.07 -0.30; O 136: 2.89 0.72 -1.66; In 3: -3.45 -0.87 -0.23; Ga 29: -2.71 1.74 -1.70; O 98: 3.18 0.94 1.52; Ga 18: 3.33 -1.05 -1.35; Zn 69: -0.59 3.80 -0.97; Ga 50: -1.54 -3.50 -1.05", "atoms": [{"line": "O 1s of atom 112", "is": "the most changed O within 4 Å", "neighbours_(and_how_many_O_each_metal_has)": "Ga at 1.77 Å (3 O), Zn at 1.98 Å (4 O), In at 2.10 Å (5 O)", "from_the_defect_Å": 3.03, "in_the_perfect_film": "Ga at 1.81 Å (4 O), Zn at 1.98 Å (4 O), In at 2.06 Å (5 O)", "moved_from_there_Å": 0.11, "initial-state_shift_in_r²SCAN_eV": 0.1, "of_which_the_change_from_the_perfect_film_eV": 0.5, "shift_with_the_hole_eV": {"r²SCAN": 0.09, "LAK": 0.1, "HSE06": 0.1}}, {"line": "Ga 2p of atom 44", "is": "a metal with a share of the trapped electrons", "neighbours": "O at 1.87, 1.90 and 1.98 Å; nearest metal In at 2.66 Å", "from_the_defect_Å": 1.6, "in_the_perfect_film": "O at 1.81, 1.82, 1.85 and 1.95 Å; nearest metal Ga at 2.83 Å", "moved_from_there_Å": 0.37, "s_electrons_gained_in_r²SCAN": 0.1, "initial-state_shift_in_r²SCAN_eV": 0.18, "of_which_the_change_from_the_perfect_film_eV": -0.04, "shift_with_the_hole_eV": {"r²SCAN": -0.41, "LAK": -0.44, "HSE06": -0.45}}, {"line": "In 3d of atom 17", "is": "a metal with a share of the trapped electrons", "neighbours": "O at 2.10, 2.10, 2.44 and 2.47 Å; nearest metal Ga at 2.66 Å", "from_the_defect_Å": 1.86, "in_the_perfect_film": "O at 2.05, 2.05, 2.10, 2.35 and 2.46 Å; nearest metal Ga at 3.15 Å", "moved_from_there_Å": 0.31, "s_electrons_gained_in_r²SCAN": 0.1, "initial-state_shift_in_r²SCAN_eV": 0.4, "of_which_the_change_from_the_perfect_film_eV": 0.0, "shift_with_the_hole_eV": {"r²SCAN": -0.13, "LAK": -0.13, "HSE06": -0.14}}], "other_atoms_within_4_Å": {"columns": "the atom (and its neighbours), its distance from the defect in Å, its initial-state shift in r²SCAN, and the change in that from the perfect film, in eV", "rows": ["Ga 51 (3 O, was 4 O) 2.37 0.84 0.74", "O 89 (InGa2) 2.45 0.57 0.48", "O 119 (InGaZn) 2.67 0.22 0.11", "O 75 (In2Ga2) 2.72 0.18 -0.11", "Zn 67 (4 O) 2.79 -0.06 0.15", "O 150 (Ga2Zn) 3.07 -0.11 0.03", "O 120 (Ga2Zn2) 3.10 -0.28 -0.23", "O 117 (InGaZn) 3.24 0.47 0.26", "O 73 (Ga3Zn, was Ga3) 3.24 -0.13 -0.23", "O 139 (In2Zn) 3.29 -0.71 -0.29", "O 136 (InGa2Zn) 3.41 0.35 -0.17", "In 3 (6 O, was 5 O) 3.57 -0.10 0.16", "Ga 29 (5 O) 3.64 -0.42 -0.11", "O 98 (In2Ga) 3.65 -0.33 -0.16", "Ga 18 (4 O) 3.75 -0.05 -0.05", "Zn 69 (5 O) 3.97 -0.55 -0.13", "Ga 50 (4 O) 3.97 -0.11 0.05"]}, "initial-state_shifts_in_r²SCAN_of_the_cell's_98_O": {"mean_change_from_the_perfect_film_of_the_11_within_4_Å_eV": 0.02, "greatest_eV": {"here": 0.95, "at_the_same_sites_in_the_perfect_film": 1.03}, "number_over_+0.8_eV": {"here": 4, "at_the_same_sites_in_the_perfect_film": 4}}, "mean_seconds_for_one_hole_on_16_vCPUs,_with_the_last_two_starting_from_r²SCAN's_orbitals": {"the start in PBEsol": 309, "r²SCAN": 484, "LAK": 591, "HSE06": 2927}, "run_times": ["r²SCAN ground state, with core levels and field gradients, in VASP, 2 runs (170 to 171 atoms): 551 to 875 s each on 16 vCPUs (AMD EPYC).", "single points with a core hole in r²SCAN, then LAK, then HSE06, in VASP, 3 runs (170 atoms): 2,535 to 5,432 s each on 16 vCPUs (AMD EPYC, Intel Xeon).", "LAK ground state, with core levels and field gradients, in VASP (170 atoms): 902 s on 16 vCPUs (Intel Xeon).", "HSE06 ground state, with core levels and field gradients, in VASP (170 atoms): 3,443 s on 16 vCPUs (Intel Xeon)."]}